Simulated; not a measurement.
{"formula": "Mg5Pt2AgIn2", "space_group": "P4/mbm", "property": "electric field gradients and quadrupole couplings", "method": {"name": "r²SCAN", "program": "dft", "known_error": "In our tests on 74 crystals, 83 quadrupole couplings of various elements lay typically 10% from the measured ones, and within 25% four times in five, though small ones can be far off."}, "notes": ["Spin–orbit coupling is left out, which can move the gradients at and beside Pt and In. In our tests it moved some heavy elements' by next to nothing, and Bi's in Bi₂Se₃ by over half."], "caution": "Some of these results are doubtful; see the notes after them.", "values": {"sites": null}, "structure": {"cell": {"a": 9.868, "c": 4.026}, "sites": [["Mg", "2c", 0, 0.5, 0.5], ["Mg", "8j", 0.0782, 0.2028, 0.5], ["Pt", "4g", 0.3707, 0.8707, 0], ["Ag", "2a", 0, 0, 0], ["In", "4g", 0.1671, 0.6671, 0]], "relaxed_in": "r²SCAN", "starting_structure": "a calculated one from the Alexandria database"}, "ground_state": {"method": "r²SCAN", "program": "dft", "energy_above_hull_meV_per_atom": 133, "magnetic_order": "none"}, "notes_on_the_results": {"notes": ["The gradients are for atoms at rest. Vzz is the tensor's principal value of largest size, in 10²¹ V/m², and η its asymmetry. A site's number counts its element's sites in the structure's order. None is given as a value, since a gradient at Pt didn't settle.", "The gradient at Pt didn't settle, since its Vzz of about +2.19 changes by 0.92 on a coarser mesh of k-points.", "Vzz at other sites: Mg1 +2.56, Mg2 +1.79, Ag −5.05, In −12.4.", "At another element's site that isn't called unsure, a coarser mesh of k-points may change the gradient by up to a quarter, or by 0.04 × 10²¹ V/m² where it is small."]}, "run_times": {"this_property": ["r²SCAN single point with electric field gradients, 2 runs (20 atoms, 800 eV cutoff): 26 s (500 k-points) and 40 s (216 k-points) on 16 vCPUs."]}}